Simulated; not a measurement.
{"formula": "Li2HgMnBr6", "space_group": "R3", "property": "band gap", "method": {"name": "HSE06, without phonons or spin–orbit coupling, but for the values that name the coupling", "program": "dft", "known_error": "We have no test on such magnets, and in our tests on 44 magnetic insulators of 3d metals HSE06 missed the measured gap by 0.7 eV on average."}, "notes": ["Whether the gap is direct is judged in the zone of the magnetic cell, which is twice as large as the crystal's primitive cell and folds its bands.", "Excitations within a partly filled d shell can absorb light far below this gap.", "That is with the moments along c, and is only an estimate, since a magnet's band edges may be other states in the two methods.", "The remaining notes are on the crystal's structure and ground state.", "r²SCAN+U+rVV10 can choose the wrong magnetic order, or give one to a crystal that really has none."], "structure": {"cell": {"a": 6.805, "c": 18.624}, "sites": [["Li", "3a", 0, 0, 0], ["Li", "3a", 0, 0, 0.4884], ["Hg", "3a", 0, 0, 0.1934], ["Mn", "3a", 0, 0, 0.6841], ["Br", "9b", 0.0122, 0.3456, 0.7525], ["Br", "9b", 0.0211, 0.7024, 0.5881]], "relaxed_in": "r²SCAN+U+rVV10 (U = 1.7 eV on Mn)", "starting_structure": "a calculated one from the Alexandria database"}, "values": {"band_gap_eV": 2.68, "gap_type": "direct", "least_direct_gap_eV": 2.68, "band_gap_with_spin_orbit_eV": 2.66, "sizes_of_the_largest_moments_within_atomic_spheres_μB": {"Mn": 4.54}}, "ground_state": {"method": "r²SCAN+U+rVV10", "program": "dft", "energy_above_hull_meV_per_atom": 36, "band_gap_eV": 2.05, "band_gap_with_spin_orbit_eV": 2.02, "magnetic_order": "antiferromagnetic"}, "notes_on_the_results": {"notes": ["The gap with spin–orbit coupling is HSE06's, less the 0.02 eV that the coupling takes from the gap in r²SCAN+U+rVV10 on this structure."]}, "run_times": {"this_property": ["HSE06 single point with band energies (20 atoms, 18 k-points, bands at 7 k-points, spin-polarised): 8.8 min on 16 vCPUs (Intel Xeon)."]}}